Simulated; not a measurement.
{"formula": "K2Fe(SO4)2·6H2O", "space_group": "P2_1/c", "property": "surface energy and band edges", "of": {"face": "(0 0 1)", "termination": "H (out of OH2), with H at 0.14 Å, OH (out of OH2) at 0.48 Å, 2 O at 0.86 Å, H at 1.11 Å, K at 1.22 Å, SO2H at 1.55 Å, O at 1.88 Å, H at 2.16 Å, FeO2 at 2.39 Å, H at 2.63 Å, O at 2.90 Å, SO2H at 3.24 Å, K at 3.56 Å, H at 3.68 Å, 2 O at 3.92 Å, OH2 at 4.33 Å, H at 4.51 Å, H at 4.64 Å, OH2 at 4.82 Å and 2 O at 5.23 Å beneath it as cut"}, "method": {"name": "r²SCAN+U (U = 2.5 eV on Fe) on a slab, with HSE06 for the band edges that are marked so", "program": "dft", "known_error": "Magnets with a gap are untested, and on ten faces of other crystals ionisation energies were on average 0.8 eV too low in r²SCAN and 0.4 eV off in HSE06, and up to 1.7 and 1.1 too low. No slab in those tests had a U."}, "notes": ["The slab was started in the crystal's magnetic order, and no other was tried at the face.", "The band edges are the crystal's own, and leave out the face's states in the gap.", "The moments are sizes, for each element's outermost atoms, however deep those lie. Each is within a sphere whose radius is about 0.4 of its atom's shortest bond, so a change in that bond at the face changes the value by that alone.", "The cut isn't flat, but goes round some atoms.", "The cut breaks 5.3 K–O (2.87 to 2.92 Å) bonds per nm², besides 10.6 H···O (1.68 to 1.83 Å) hydrogen bonds, for the two new faces together.", "The slab is bare and stoichiometric. A learned potential (PET-OMat) chose its cut and starting positions, from which r²SCAN+U relaxed it, with its middle held. A reconstruction may have been missed.", "The remaining notes are on the crystal's structure and ground state.", "In our tests on oxides, the gap in r²SCAN with a U missed measured ones by 0.5 eV on average, and was about as often too wide as too narrow.", "r²SCAN+U can choose the wrong magnetic order, or give one to a crystal that really has none."], "caution": "Some of these results are doubtful; see the notes after them.", "values": {"surface_energy_J_per_m2": 0.32, "ionisation_energy_eV": 5.16, "electron_affinity_eV": 1.45, "ionisation_energy_hse06_eV": 5.42, "electron_affinity_hse06_eV": 1.1, "gap_at_face_eV": 3.44, "empty_surface_states_below_conduction_bottom_eV": 0.26, "tensile_surface_stress_averaged_over_directions_N_per_m": 0.2, "outer_atoms_move_out_from_slab_middle_A": {"H": -0.7}, "moment_within_spheres_of_topmost_atoms_μB": {"Fe": 3.49}, "their_moment_within_spheres_in_the_crystal_μB": {"Fe": 3.47}}, "structure": {"cell": {"a": 6.19, "b": 12.146, "c": 8.995, "beta": 103.9}, "sites": [["K", "4e", 0.3427, 0.1579, 0.634], ["Fe", "2a", 0, 0, 0], ["H", "4e", -0.0054, 0.194, 0.8528], ["H", "4e", 0.0779, 0.6035, 0.774], ["H", "4e", 0.099, 0.1245, 0.2579], ["H", "4e", 0.3263, 0.0894, 0.2234], ["H", "4e", 0.3325, 0.6472, 0.5267], ["H", "4e", 0.3375, 0.5629, 0.3939], ["S", "4e", 0.2767, 0.6331, 0.0868], ["O", "4e", 0.0283, 0.119, 0.8246], ["O", "4e", 0.0531, 0.6691, 0.1018], ["O", "4e", 0.1761, 0.1162, 0.1755], ["O", "4e", 0.2582, 0.5736, 0.9413], ["O", "4e", 0.2986, 0.5704, 0.4932], ["O", "4e", 0.38, 0.5587, 0.2157], ["O", "4e", 0.4238, 0.7306, 0.093]], "relaxed_in": "r²SCAN+U (U = 2.5 eV on Fe)", "starting_structure": "a measured one from the Crystallography Open Database", "slab": {"atoms": 186, "thickness_A": 26.2, "surface_cell": {"a": 6.19, "b": 12.15, "gamma": 90.0}}}, "ground_state": {"method": "r²SCAN+U", "program": "dft", "energy_above_hull_meV_per_atom": 0, "magnetic_order": "ferromagnetic", "kind_of_order_is_decided_in_this_method": false}, "notes_on_the_results": {"notes": ["Relaxing moves H atoms by up to 1.6 Å, so the values are of a face that has rearranged, and may no longer end as it was cut.", "In HSE06 the crystal and the slab may have their open shells in different states, so its band edges are less sure.", "In the slab's middle, the orbitals that have a U started from the crystal's own filling. Near its faces they went on from a thinner slab's, which had started from that too. The free atoms were slightly shaken. Some or all of the outer Fe ions ended in another filling than the crystal's. The outer ions' other fillings weren't searched, and one may lie lower.", "The remaining notes are on the crystal's structure and ground state.", "The magnetic order is undecided, since the lowest states are too close to rank with confidence."]}, "run_times": {"this_property": ["The learned potential PET-OMat, first guess at the structure, which DFT may not use (62 atoms): 25 s on 4 vCPUs (AMD EPYC).", "The learned potential PET-OMat, screening and relaxations of candidate slabs, 5 runs: from 10 s (at most 96 atoms) to 31 min (at most 200 atoms, 13 faces) on 16 vCPUs, summing to 42 min.", "r²SCAN+U relaxation in a fixed cell, 9 runs (spin-polarised): from 87 s (62 atoms, 24 k-points, 6 steps) to 39 min (186 atoms, 4 k-points, cell with vacuum, 22 steps) on 16 vCPUs, summing to 96 min.", "r²SCAN+U relaxation in a fixed cell (310 atoms, 4 k-points, spin-polarised, cell with vacuum, 7 steps): 11 min on 32 vCPUs (AMD EPYC).", "r²SCAN+U single point, 13 runs (spin-polarised): from 24 s (62 atoms, 24 k-points) to 5.7 min (310 atoms, 4 k-points, cell with vacuum) on 16 vCPUs, summing to 22 min.", "r²SCAN+U single point with band energies, 5 runs (spin-polarised): from 15 s (62 atoms, 12 k-points, bands at 1 k-point) to 21 min (310 atoms, 4 k-points, bands at 14 k-points, cell with vacuum) on 16 vCPUs, summing to 34 min.", "HSE06 single point with band energies (62 atoms, 12 k-points, bands at 4 k-points, spin-polarised): 61 s on 32 vCPUs (AMD EPYC).", "HSE06 single point, 2 runs (spin-polarised, cell with vacuum): 40 min (62 atoms, 4 k-points) and 1.8 h (186 atoms, 1 k-point) on 16 vCPUs (AMD EPYC).", "HSE06 single point (124 atoms, 2 k-points, spin-polarised, cell with vacuum): 50 min on 32 vCPUs (AMD EPYC).", "Together these used 125 vCPU-hours.", "These runs were for 4 cuts of its faces together."]}}